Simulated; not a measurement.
{"series": "Knocking H, kicked with any ligands of its own, off Si₀.₅Ge₀.₅(100)-(2×1), with one H on each dimer atom, along the normal, after a modification (added HF)", "what_changes": "the coverage, and with it the site", "about": "These values are gathered from the members' own records, and the series may have further members that aren't given here. A pair of members is compared in the methods that have both. The methods disagree on it if two put it in opposite orders, each by more than any stated margin, and it's otherwise too close to tell if one is within that margin. Signs are counted likewise. A percentage is null where the mean size is within the margin. Agreement between methods doesn't show that they're right.", "quantities": [{"quantity": "the least kick that takes it off, in eV", "methods_and_checks": ["Molecular dynamics in r²SCAN in VASP, on few k-points, with each threshold found to within 3%. Where surfaces are compared, each has one site, chosen for its few bonds to the host, and beside a foreign atom if any is. It needn't be the easiest site. A group's atoms all get the same velocity, and the threshold for a recoil of just one of them could be quite different. A sample was searched again in other functionals. Three thresholds in r²SCAN were checked against electron-beam damage. A threshold's largest part is the energy to free an atom, which was checked by 24 elements' cohesive energies, without zero-point or spin–orbit terms. In r²SCAN those are a mean of 0.36 eV (6%) off, and the differences between elements 0.51 eV (25%), of which 94% have the right sign. The three thresholds meet the marks that were set beforehand, and those differences miss theirs, of 20%. Neither check has a surface of this sort, so it's unchecked."], "members": [{"member": "none: H from atom 75, with 1 bond to Ge", "r²SCAN": 3.24}, {"member": "1 in the cell, or 0.8 per nm²: H from atom 75, with 1 bond to Ge", "r²SCAN": 3.24}, {"member": "2 in the cell, or 1.6 per nm²: H from atom 70, with 1 bond to Ge", "r²SCAN": 3.24}, {"member": "3 in the cell, or 2.4 per nm²: H from atom 79, with 1 bond to Ge", "r²SCAN": 3.26}, {"member": "4 in the cell, or 3.3 per nm²: H from atom 83, with 1 bond to Ge", "r²SCAN": 3.27}, {"member": "6 in the cell, or 4.9 per nm²: H from atom 67, with 1 bond to Ge", "r²SCAN": 3.77}]}, {"quantity": "the frozen removal energy, in eV", "methods_and_checks": ["In VASP, on few k-points. The energy to take the kicked atoms far away with every atom frozen, theirs and the slab's, as single points on the r²SCAN structure. The slab and the free atoms are each neutral, and each the lowest that a few starting spins led to. The other methods start from r²SCAN's electronic states, and only rVV10 has long-range dispersion. Nothing relaxes, so it's more than a desorption energy. It can't be measured."], "members": [{"member": "none: H from atom 75, with 1 bond to Ge", "r²SCAN": 3.17, "r²SCAN+rVV10": 3.18, "PBEsol": 3.16, "RPBE": 2.96, "HSE06": 3.15}, {"member": "1 in the cell, or 0.8 per nm²: H from atom 75, with 1 bond to Ge", "r²SCAN": 3.18, "r²SCAN+rVV10": 3.19, "PBEsol": 3.17, "RPBE": 2.95, "HSE06": 3.15}, {"member": "2 in the cell, or 1.6 per nm²: H from atom 70, with 1 bond to Ge", "r²SCAN": 3.17, "r²SCAN+rVV10": 3.19, "PBEsol": 3.16, "RPBE": 2.96, "HSE06": 3.15}, {"member": "3 in the cell, or 2.4 per nm²: H from atom 79, with 1 bond to Ge", "r²SCAN": 3.19, "r²SCAN+rVV10": 3.2, "PBEsol": 3.19, "RPBE": 2.97, "HSE06": 3.17}, {"member": "4 in the cell, or 3.3 per nm²: H from atom 83, with 1 bond to Ge", "r²SCAN": 3.19, "r²SCAN+rVV10": 3.21, "PBEsol": 3.19, "RPBE": 2.97, "HSE06": 3.17}, {"member": "6 in the cell, or 4.9 per nm²: H from atom 67, with 1 bond to Ge", "r²SCAN": 3.42, "r²SCAN+rVV10": 3.43, "PBEsol": 3.45, "RPBE": 3.24, "HSE06": 3.4}], "agreement": {"margin": 0.1, "all methods": {"on_each_member's_sign": {"agree": 6, "disagree": 0}, "on_each_pair's_order": {"agree": 5, "disagree": 0, "too_close_to_tell": 10}}, "r²SCAN+rVV10 against r²SCAN": {"on_each_member's_sign": {"agree": 6, "disagree": 0}, "on_each_pair's_order": {"agree": 5, "disagree": 0, "too_close_to_tell": 10}, "mean_difference": 0.0133, "mean_absolute_difference_as_percent_of_the_mean_size": 0.4, "mean_absolute_difference_in_changes_between_members_as_percent_of_their_mean_size": null}, "PBEsol against r²SCAN": {"on_each_member's_sign": {"agree": 6, "disagree": 0}, "on_each_pair's_order": {"agree": 5, "disagree": 0, "too_close_to_tell": 10}, "mean_difference": 0.0, "mean_absolute_difference_as_percent_of_the_mean_size": 0.3, "mean_absolute_difference_in_changes_between_members_as_percent_of_their_mean_size": null}, "RPBE against r²SCAN": {"on_each_member's_sign": {"agree": 6, "disagree": 0}, "on_each_pair's_order": {"agree": 5, "disagree": 0, "too_close_to_tell": 10}, "mean_difference": -0.212, "mean_absolute_difference_as_percent_of_the_mean_size": 6.6, "mean_absolute_difference_in_changes_between_members_as_percent_of_their_mean_size": null}, "HSE06 against r²SCAN": {"on_each_member's_sign": {"agree": 6, "disagree": 0}, "on_each_pair's_order": {"agree": 5, "disagree": 0, "too_close_to_tell": 10}, "mean_difference": -0.0217, "mean_absolute_difference_as_percent_of_the_mean_size": 0.7, "mean_absolute_difference_in_changes_between_members_as_percent_of_their_mean_size": null}}}]}